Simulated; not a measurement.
{"formula": "VPdPtAu", "space_group": "P4mm", "property": "magnetic ordering temperature, exchange couplings and magnons", "method": {"name": "r²SCAN linear response, with a classical Monte Carlo", "program": "The DFT code and UppASD 6.0.2"}, "notes": ["The spins are turned slightly, with all the electrons free to relax, and the energy is mapped on E = −Σ J e·e over pairs of unit vectors, so a positive J favours parallel spins.", "The model leaves out anisotropy, which can hold a collinear order against a small gain.", "The Curie–Weiss temperature is much rougher than an ordering temperature, and can have the wrong sign where couplings compete.", "A coupling's neighbours are the number of such pairs that an atom of its first site has, on average.", "The values leave out spin–orbit coupling.", "The remaining notes are on the crystal's structure and ground state.", "r²SCAN can give a metal moments that are too large, or that the real one lacks, and can choose the wrong order."], "caution": "Some of these results are doubtful; see the notes after them.", "values": {"neel_temperature_K": null, "mean_field_temperature_K": null, "curie_weiss_temperature_K": -240, "model_keeps_the_order": false, "magnon_bandwidth_meV": null, "mean_spins_with_what_they_induce_μB": {"V": 1.8}, "chief_couplings": [{"pair": "V–V", "distance_Å": 2.78, "neighbours": 2, "spins": "opposed", "J_meV": -43.3}, {"pair": "V–V", "distance_Å": 2.78, "neighbours": 2, "spins": "parallel", "J_meV": 23.9}, {"pair": "V–V", "distance_Å": 3.93, "neighbours": 4, "spins": "opposed", "J_meV": -1.9}, {"pair": "V–V", "distance_Å": 5.56, "neighbours": 2, "spins": "parallel", "J_meV": -9.8}, {"pair": "V–V", "distance_Å": 5.56, "neighbours": 2, "spins": "parallel", "J_meV": 4.3}, {"pair": "V–V", "distance_Å": 6.22, "neighbours": 8, "spins": "half opposed", "J_meV": -0.9}, {"pair": "V–V", "distance_Å": 8.34, "neighbours": 2, "spins": "opposed", "J_meV": -2.6}, {"pair": "V–V", "distance_Å": 8.34, "neighbours": 2, "spins": "parallel", "J_meV": 0.3}, {"pair": "V–V", "distance_Å": 10.09, "neighbours": 16, "spins": "half opposed", "J_meV": 0.9}]}, "structure": {"cell": {"a": 2.781, "c": 7.95}, "sites": [["V", "1a", 0, 0, 0], ["Pd", "1b", 0.5, 0.5, 0.2306], ["Pt", "1b", 0.5, 0.5, 0.7774], ["Au", "1a", 0, 0, 0.4992]], "relaxed_in": "r²SCAN", "starting_structure": "a calculated one from the Alexandria database"}, "ground_state": {"method": "r²SCAN", "program": "dft", "energy_above_hull_meV_per_atom": 73, "magnetic_order": "antiferromagnetic"}, "notes_on_the_results": {"notes": ["In this calculation it is a metal.", "All of one atom's couplings add up to: V +149 meV. In such a sum each counts as positive where it favours this order. The model fades them out between 12 and 24 Å, and each sum is of the faded ones, though the chief couplings are given whole. Pairs that the crystal's symmetry relates have different couplings in this order, which no Heisenberg model on a rigid lattice would give. One cause may be that the order strains the cell, so that the pairs' lengths differ from those listed by up to 0.03 Å. The couplings are therefore averaged, and then add up to: V +9.54 meV. In the model, parallel spins lie 36 meV per spin above this order, with the structure held.", "Cooled in UppASD, the model ends in another collinear order, 19 meV per spin below this order. That gain is 79.6% of the cooled state's energy. In that state the V–V pairs at 2.78 Å that are parallel in this order have a mean cosine of −1.00, and the V–V pairs at 3.93 Å that are opposed in this order have a mean cosine of +1.00. That is for the averaged couplings. With those that were calculated, a small turn lowers this order's energy.", "In a classical Monte Carlo (UppASD) the cooled state orders at 137 K, against 181 K in mean field. Since that state isn't the collinear order that was calculated, neither of its temperatures is given as a value. Couplings from small turns may not hold so far from the calculated order, so they suggest only that turning some spins would lower it. In two directions or three the order has next to no stiffness against a slow twist, since its couplings are weak there, or cancel. The Monte Carlo's figure then rests on what little holds the order together, and on the shape of the sample that was simulated, so it isn't given as a value. Whether and where the real crystal orders would also depend on quantum fluctuations and on the anisotropy, which is left out.", "The response is on a k-mesh of 900 points, with a smearing of 0.1 eV.", "A metal's distant couplings converge slowly. In our test on 142 metals of up to 16 atoms, by the force theorem, a k-mesh 1.5 times as fine, with the couplings faded out by 36 Å, changed the mean-field temperature by a median 1%. It changed those stiffnesses and magnon speeds that we would give as values by a median 3%, and one in ten by over 14%, and it reversed the order's stability against small turns in 9 of the metals.", "The remaining notes are on the crystal's structure and ground state.", "In its magnetic order, a distortion strains the crystal by up to 0.6%, which is averaged out in the structure that is given."]}, "run_times": {"this_property": ["r²SCAN single point (8 atoms, 120 k-points, spin-polarised, light settings): 8 s on 4 vCPUs (AMD EPYC).", "r²SCAN single point with exchange couplings (8 atoms, 900 k-points, spin-polarised): 14 min on 16 vCPUs (Intel Xeon).", "UppASD, classical Heisenberg Monte Carlo temperature scan with the model's ground state (2 spins and 942 couplings per cell, supercells of some thousands of spins): 9.7 min on 2 vCPUs (AMD EPYC).", "Together these used 4.0 vCPU-hours."]}}